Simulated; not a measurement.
{"formula": "Rh2FeAl", "space_group": "P4/mmm", "property": "optical response and colour of a metal", "method": {"name": "r²SCAN", "program": "dft", "known_error": "In our tests on 21 metals, its reflectance near 633 nm missed the measured one by 4 percentage points in the median, but by 19 to 28 in copper, TiN and AuAl₂, and in an earlier test by 38 in VN."}, "notes": ["The spectrum is that of independent particles, without local fields or spin–orbit coupling. The free electrons' damping isn't calculated, but taken as 0.1 eV. The transitions between bands are smeared by 0.1 eV, and their lifetimes, which would smooth peaks and dips, are left out.", "A reflectance is a flat surface's at normal incidence, and the colour is that of its mirror reflection in daylight. They and ε are means over polarisations. The film is free-standing and has that mean ε, and the sunlight is AM1.5G. The sphere is far smaller than the wavelength, and a value for a range is a mean over photon energy. The dip is the lowest clear local minimum from 390 to 750 nm, and its place is only rough.", "These are the figures of the magnetic order that is given, and can change much with that order. The plasma energy and colour can be far off if the moments are false.", "The lowest plasmon is taken as the first energy at which ε₁ rises through zero with an ε₂ under 2, or under 5 if that zero is sharp. The strongest peak of energy loss can lie far higher. Over 8 eV ε₁ often grazes zero, so the plasmon can be many eV wide, and another zero could have counted. Its energy hasn't been tested against measurement.", "The remaining notes are on the crystal's structure and ground state.", "r²SCAN puts the magnetic metals Cr, Fe and Co too low in energy beside many of their compounds, so one that has been made can seem unstable, most of all where that element is among its competing phases.", "r²SCAN can give a metal moments that are too large, or that the real one lacks, and can choose the wrong order."], "structure": {"cell": {"a": 2.987, "c": 5.965}, "sites": [["Rh", "2g", 0, 0, 0.2521], ["Fe", "1c", 0.5, 0.5, 0], ["Al", "1d", 0.5, 0.5, 0.5]], "relaxed_in": "r²SCAN", "starting_structure": "a calculated one from the Open Quantum Materials Database"}, "values": {"unscreened_plasma_energy_of_free_electrons_eV": 4.64, "least_unscreened_plasma_energy_over_polarisations_eV": 3.84, "polarisation_of_plasmon_and_onset": "across c", "lowest_plasmon_eV": 19.38, "interband_onset_eV": null, "reflectance_percent": {"450 nm": 54, "550 nm": 51, "633 nm": 50, "650 nm": 50}, "permittivity_at_633_nm": {"ε1": 6.5, "ε2": 20}, "dip_in_reflectance": {"wavelength_nm": 600, "reflectance_percent": 49}, "interband_ε2": {"0.5 eV": 24, "0.75 eV": 22, "1 eV": 19, "1.25 eV": 17, "1.5 eV": 24, "2 eV": 20, "3 eV": 22, "5 eV": 6.0}, "colour_CIELAB": {"L*": 76, "a*": 0, "b*": -3, "C*": 3}, "sunlight_absorbed_by_an_opaque_piece_percent": 46, "daylight_through_a_10_nm_film_percent": 21, "width_of_hyperbolic_range_eV": 0.0, "absorption_of_a_small_sphere_in_water_um2_per_um3": {"400 to 700 nm": 10, "700 to 1350 nm": 5.3}, "mean_interband_ε2_from_800_to_2500_nm": 21}, "ground_state": {"method": "r²SCAN", "program": "dft", "energy_above_hull_meV_per_atom": 20, "magnetic_order": "ferromagnetic"}, "notes_on_the_results": {"notes": ["The free electrons' plasma energy is 4.64 eV (5.0 across c and 3.8 along c). The plasmon is given for light polarised across c, where the crystal conducts best. That polarisation's ε₁ first rises through zero at 1.16 eV, but with an ε₂ of 18 that is too damped to count as a plasmon. The lowest zero that is sharp, or has little loss, is the plasmon at 19.38 eV.", "Up to 8 eV, the mean ε₂ of the transitions between bands has local peaks of 25 at 0.6 eV, 25 at 1.6 eV and 23 at 2.8 eV. For light polarised across c, the ε₂ of the transitions between bands is already over 1 at 0.3 eV, the lowest energy that is looked at, so no onset is given. A clear window, in which it stays under 1 just above the plasmon, is looked for only where the plasmon lies under 5 eV.", "At 633 nm, depending on the polarisation, it reflects 48% across c and 52% along c, a contrast of 4 points.", "The absorption of a small sphere of it in water has no strong, clear peak between 0.5 and 5 eV, but rises to 83 μm² per μm³ by 5 eV. The sphere's plasmon needs ε₁ near −3.5 and a small ε₂.", "From 0.68 eV to 1.16 eV, ε₁ is negative for one polarisation and positive for another, and that is the widest of several such stretches. But to count as hyperbolic it has to be larger in size than ε₂ in both, and no such range is 0.05 eV wide. Within that stretch it comes nearest at 0.93 eV, where ε is −9.0 + 22i across c and 8.5 + 22i along c.", "The remaining notes are on the crystal's structure and ground state.", "The crystal lies 20 meV per atom above another structure of this formula, one from the Materials Project in space group Fm-3m."]}, "run_times": {"this_property": ["r²SCAN single point with independent-particle optics (4 atoms, 3,872 k-points, 968-point k-mesh for the optics, 63 bands, k·p interpolation between the k-points, spin-polarised): 1.8 min on 4 vCPUs (Intel Xeon)."]}}